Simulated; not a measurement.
{"property": "adsorption energy", "adsorbate": "HfCp(NMe2)3", "adsorbate_name": "(cyclopentadienyl)tris(dimethylamido)hafnium", "adsorbate_formula": "C11H23HfN3", "surface": "bare monoclinic HfO₂(001)", "series": ["Adsorption of compounds of Hf on bare monoclinic HfO₂(001), changing the ligands", "Adsorption of HfCp(NMe2)3 on monoclinic HfO₂(001), changing how the surface is ended"], "definition": "The energy of the slab with one adsorbate, less those of the relaxed clean slab and the free adsorbate, so that a negative one means binding. It has no zero-point, thermal or spin–orbit term.", "method": "Plane-wave PAW DFT, with a dipole correction and Gaussian smearing of 0.01 eV, extrapolated to none. r²SCAN+rVV10 relaxed the slabs at a cutoff of 570 eV with the Γ point. rev-vdW-DF2, RPBE-D3, HSE06-D3 and ωB97M-V are self-consistent single points on those structures, at 510 eV (570 for ωB97M-V). D3 is the dftd3 library's, with zero damping for RPBE and Becke–Johnson damping for HSE06. The free adsorbate is in a box, at Γ, relaxed from a conformer that the learned potential OrbMol chose. The DFT code's cutoffs are the middle of a smooth edge, and its single points have its search for lower electronic states. The slab's runs have no spin, and that with the adsorbate was tested for a magnetic state.", "slab": "The slab was cut from the bulk crystal, with 4 trilayers, of which the lowest is held. Its back is bare and relaxed. Its cell has 64 O and 32 Hf, and one adsorbate on one side, which is 0.95 per nm².", "search": "The learned potential PET-MAD with D3 and another learned potential proposed poses from 240 starts and 48 further moves. DFT took a few steps in 14 trials, and went on to relax 2. The search was for the whole molecule, and didn't look for its reactions, whose products may lie much lower. A further search with PET-MAD, from 80 more starts, let the molecule's ligands slip on its metal, and DFT's trials include its best whole poses. Starts were put in contact, so a barrier may lie between the gas and a structure here.", "known_errors": "Against 25 measured energies of small molecules on bare MgO, TiO₂ and ZnO, r²SCAN+rVV10 passed our check. It missed them by 0.12 eV on average (20% of their mean), always binding too strongly, and changes between like cases by 0.08 eV (23%). The other methods' errors in the energies were 9% in rev-vdW-DF2, 17% in RPBE-D3, 24% in HSE06-D3 and 19% in ωB97M-V. None of those adsorbates had Hf, so this case counts as unchecked. In 76 adsorptions of molecules on silicon and, less often, its oxide and nitride, mostly weak ones, the mean differences from our values corrected to CCSD(T) were 8% (0.05 eV) for r²SCAN+rVV10, 10% for rev-vdW-DF2, 12% for ωB97M-V, 15% for RPBE-D3 and 17% for HSE06-D3. In 70 random cases, two searches that were at least as thorough as this one differed by over 0.05 eV in five (by up to 1.2 eV, or about 50%), and in a sixth only one of them found a minimum with the molecule whole. So a lower structure is missed in a few per cent or more. In 25 cases, 1.3 to 2 times the area moved the energy by 0.02 eV on average (1%), and 0.19 at most. In 27 cases on nine crystalline faces, a slab half as thick again moved it by 0.01 eV on average (1%) and 0.08 at most, but on rutile TiO₂(110) the thickness moved it by up to 0.3 eV (12%).", "notes": ["The energies here count from a higher, metastable form."], "doubts": ["Some of these results are doubtful; see the notes after them."], "adsorption_energy_eV": {"r²SCAN+rVV10": -4.12, "rev-vdW-DF2": -3.29, "RPBE-D3": -3.06, "HSE06-D3": -4.32, "ωB97M-V": -4.51}, "agreement": "The 5 functionals agree on the sign. They span 1.45 eV, or 35% of r²SCAN+rVV10's value.", "in_r²SCAN+rVV10": {"geometry": {"about": "A bond here is a distance within 0.4 Å of the sum of two covalent radii, or 0.3 Å with H.", "binding": "2 of its N are each bonded to 1 Hf of the surface; its Hf is bonded to 2 O of the surface. Within the slab 1 Hf–O bond opened and 1 Hf–O bond formed.", "bonds_to_the_surface": {"adsorbate N (which had bonds to 2 C and 1 Hf) to surface Hf (which had bonds to 5 O)": {"ang": [2.18, 2.22], "bond_index_ICOBI": [0.58, 0.56]}, "adsorbate Hf (which had bonds to 5 C and 3 N) to surface O (which had bonds to 2 Hf)": {"ang": [2.2, 2.25], "bond_index_ICOBI": [0.46, 0.47]}}, "height_of_its_lowest_C_over_the_outermost_O_ang": 1.01, "its_most_changed_bonds_free_and_adsorbed_ang": {"Hf–N": [[2.036, 2.519], [2.047, 2.288], [2.042, 2.116]], "Hf–C": [[2.512, 2.653], [2.535, 2.654], [2.554, 2.521], [2.559, 2.577]], "C–N": [[1.447, 1.484], [1.447, 1.474], [1.445, 1.469], [1.447, 1.47]]}, "largest_move_in_the_slab_but_for_H_ang": {"O": 1.88}, "shortest_distance_to_its_periodic_images_ang": 2.17}, "parts_of_the_energy_eV": {"straining_the_slab": 1.85, "straining_the_adsorbate": 3.72, "between_its_periodic_images_without_the_slab": -0.02, "joining_the_two_in_those_shapes": -9.67}, "rVV10's_term_within_the_whole_eV": -1.2, "bader_charges_e": {"net_on_the_adsorbate's_atoms": 0.15, "at_its_closest_bonds_before_and_after": {"adsorbate N (which had bonds to 2 C and 1 Hf)": [-1.25, -1.26], "surface Hf (which had bonds to 5 O)": [2.65, 2.62], "adsorbate Hf (which had bonds to 5 C and 3 N)": [2.35, 2.48], "surface O (which had bonds to 2 Hf)": [-1.3, -1.35]}}, "dipole_of_the_free_adsorbate_debye": 0.21, "shift_of_the_vacuum_level_on_adsorption_eV": -0.73, "other_relaxed_structures": [{"binding": "It is split into C9H17HfN2 (bonded to the surface's Hf and O) and C2H6N (bonded to the surface's Hf). Within the adsorbate 1 Hf–N bond opened. Within the slab 3 Hf–O bonds opened and 2 Hf–O bonds formed.", "energy_from_the_same_zero_eV": -3.53}], "structure": {"about": "In Å, from the slab's nearest atom, with z along the outward normal.", "cell_ang": [[10.179, 0.0, 0.0], [0.0, 10.368, 0.0], [0.0, 0.0, 34.0]], "adsorbate": ["Hf 3.28 -0.04 2.62", "C 2.09 1.20 4.46", "C 3.43 1.12 4.91", "C 4.21 1.95 4.10", "C 3.37 2.56 3.14", "C 2.06 2.08 3.34", "H 1.24 0.73 4.91", "H 3.79 0.53 5.74", "H 5.26 2.14 4.21", "H 3.68 3.26 2.39", "H 1.20 2.38 2.77", "C 3.40 -3.09 3.55", "N 3.05 -1.72 3.89", "C 2.57 -1.80 5.27", "H 4.18 -3.48 4.21", "H 2.54 -3.77 3.68", "H 3.74 -3.20 2.53", "H 2.19 -0.87 5.66", "H 1.77 -2.55 5.35", "H 3.37 -2.14 5.94", "C 6.08 -1.52 3.07", "N 5.54 -0.34 2.39", "C 6.50 0.75 2.57", "H 5.60 -2.43 2.72", "H 7.15 -1.62 2.87", "H 5.92 -1.45 4.16", "H 7.44 0.52 2.06", "H 6.11 1.69 2.17", "H 6.75 0.90 3.62", "C 0.81 -2.01 1.70", "N 0.92 -0.55 1.90", "C -0.05 -0.28 3.00", "H -0.24 -2.34 1.73", "H 1.21 -2.33 0.74", "H 1.32 -2.57 2.49", "H -0.14 0.78 3.20", "H 0.25 -0.82 3.90", "H -1.04 -0.65 2.73"], "nearest_atoms_of_the_slab": ["Hf 0.00 0.00 0.00", "O 3.90 1.07 0.82", "O 9.08 1.35 0.81", "Hf 5.38 -0.45 0.18", "O 4.33 -4.40 0.76", "O 3.61 -1.50 0.93", "O 1.64 -4.01 -0.75", "O -0.93 -4.32 0.73", "O 7.16 -1.52 0.39", "Hf 3.42 -3.01 -0.37", "O -0.42 -1.69 -1.16", "O 6.85 3.68 0.62", "O 1.76 3.65 0.49", "Hf -1.95 -2.96 -0.44", "O 2.34 -1.96 -2.01", "O 6.41 1.09 -0.78", "Hf 2.92 2.30 -0.40", "Hf 7.91 2.39 -0.41", "O 1.39 1.05 -0.85", "Hf 0.36 -5.44 -0.22", "Hf 0.77 -3.14 -2.60", "Hf 5.52 4.83 -0.26", "O 4.47 3.41 -1.30", "O -0.71 -4.36 -1.87"]}}, "orbital_levels_from_the_vacuum_eV": {"about": "A thin slab's edges differ from a thick crystal's, and may be those of either face. An empty level within 1.2 eV of the vacuum is left out.", "r²SCAN+rVV10": {"clean_slab_over_the_whole_zone": {"highest_filled": -7.39, "lowest_empty": -3.16}, "free_adsorbate": {"highest_filled": -4.55}, "with_the_adsorbate_on_the_mesh": {"highest_filled": -4.95, "lowest_empty": -2.42, "shares_of_those_on_the_adsorbate": [0.98, 0.0]}}, "HSE06": {"clean_slab_over_the_whole_zone": {"highest_filled": -8.09, "lowest_empty": -2.76}, "free_adsorbate": {"highest_filled": -5.15}, "with_the_adsorbate_on_the_mesh": {"highest_filled": -5.49, "lowest_empty": -2.08, "shares_of_those_on_the_adsorbate": [0.98, 0.0]}}}, "notes_on_the_results": {"doubts": ["It counts as whole, but has 1 Hf–N bond stretched by over 18%, and so has gone part of the way to a reaction."]}, "runs_below": "They are those on the slab with its adsorbate, and any that ran out of memory. The references' had like inputs, and are left out with their warnings. The first steps were stopped after six on purpose, which the DFT code can call a failure.", "run_times": ["run in the DFT code that needed more memory, 2 runs: 83 to 905 s each on 8 vCPUs (AMD EPYC).", "relaxations with a learned potential, and not DFT (134 atoms): 41 s on one shared H100.", "search for poses with the learned potential PET-MAD-S 1.6.0 and D3, 2 runs (134 atoms): 1,696 to 1,900 s each on 16 vCPUs (AMD EPYC).", "r²SCAN+rVV10 first steps from several poses in the DFT code, 4 runs (134 atoms): 440 to 892 s each on 8 vCPUs (AMD EPYC, Intel Xeon).", "r²SCAN+rVV10 relaxation, 2 runs (134 atoms): 227 to 415 s each on 8 vCPUs (AMD EPYC, Intel Xeon).", "r²SCAN+rVV10 single point, 2 runs (134 atoms): 368 to 753 s each on 8 vCPUs (Intel Xeon).", "rev-vdW-DF2 and RPBE single points (134 atoms): 59 s on 8 vCPUs (AMD EPYC).", "HSE06 single point (134 atoms): 2,383 s on 8 vCPUs (Intel Xeon).", "ωB97M-V single point (134 atoms): 1,202 s on 16 vCPUs (AMD EPYC)."]}